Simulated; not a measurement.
{"material": "amorphous SiO₂/largely crystalline HfO₂ with an oxide layer of 50% Ca and 50% Mg, at 10.9×10¹⁴ cations/cm²", "family": "thinner and thicker dipole layers between amorphous silica and largely crystalline hafnia", "design": {"dopant": "Ca", "codopant": "Mg", "share": 50, "cations": 12}, "added_cations_1e14_per_cm2": {"Ca": 5.44, "Mg": 5.44}, "method": "Learned potentials made this structure. NEP89 quenched the two films, and PET-MAD relaxed them, and then, with every mass set to 25 u, melted the middle of the stack at 5000 K, held it at 3200 K for 4.5 ps, cooled it to 1400 K in 9 ps and then to 100 K, and relaxed it. r²SCAN at 500 eV (PAW, Γ point, dipole correction) then relaxed it for up to 12 steps, towards 0.12 eV/Å. Atoms tagged 0 stayed where the potentials put them, and those tagged 2 moved as one body. The undoped stacks' and crystalline oxides' values were calculated beforehand in the DFT code, with the same PAW files. A threshold shift is the vacuum step of a blank, which is the same stack with a layer of HfO₂, less this stack's. The blank's layer has as many cations as this one. What HSE06 adds to the blank is taken from a blank with eight. No cell was tested for whether bonds still join the silica to the hafnia.", "check_against_measurements": "At this dose the method failed its check. With La, Al and Y, mean shifts from the blank were 0.37 V off, where predicting no shift gives 0.29, though the three came out in the measured order. From the stack with no layer, which wasn't the check's zero, they were 0.20 V off. The measured values were interpolated or scaled from other doses, and the other elements and quantities are unchecked at this one. No measured shift was compared for Ca. Measured with Mg alone, in other stacks: −0.2 V (Ritzenthaler et al., ICICDT 2015) and −0.5 V (Sato et al., VLSI Symposium 2008), both at unknown doses.", "limits": "There is no silicon channel, gate metal or fixed charge, and the layer was put at the interface by hand. The potentials have no explicit long-range electrostatics. PET-MAD's energies favour large dipoles more than r²SCAN's do, so it probably exaggerates differences between layers. The slab's free faces can set its gap. The melt's height is fixed by an assumed volume for each oxide, which the added thickness mostly repeats.", "note": "This is one small glass. Its step scatters from glass to glass by 0.6 to 1.2 V, depending on the layer, so only the mean of many is a prediction. A state's shares are as the DFT code divides it among the atoms, and another division would give other shares.", "zero_of_the_shifts": "The blank only adds HfO₂ to HfO₂, which should shift nothing, yet its vacuum step lies 0.41 ± 0.05 V from that of the stack with no layer, for an unknown cause. So the zero of these shifts is unsure by about that much, and those from the blank were mostly more negative than the measured ones.", "threshold_shift_of_all_cells_V": {"mean": -1.0, "standard_error": 0.08, "cells": 127, "mean_from_the_stack_with_no_layer": -0.579}, "r2SCAN": {"vacuum_step_hafnia_less_silica_eV": 0.116, "slab_gap_eV": 3.292, "highest_filled_state_shares": {"Si": 0.0, "O": 0.94, "Hf": 0.03, "Mg": 0.01, "Ca": 0.02}, "lowest_empty_state_shares": {"Si": 0.37, "O": 0.59, "Hf": 0.0, "Mg": 0.02, "Ca": 0.01}, "threshold_shift_V": -2.087, "largest_force_left_eV_per_angstrom": 0.289, "dopants": {"Ca": {"effective_coordination_number": 5.08, "oxygen_bond_angstrom": 2.365, "share_of_its_oxygens_on_Si": 0.24, "share_of_its_oxygens_on_Hf": 0.8}, "Mg": {"effective_coordination_number": 4.27, "oxygen_bond_angstrom": 2.035, "share_of_its_oxygens_on_Si": 0.7, "share_of_its_oxygens_on_Hf": 0.35}}, "Si_O_Si_bridges": 41, "oxygens_on_one_Si": 13, "O_O_bonds": 0}, "structure_from_the_learned_potentials": {"cell_angstrom": [10.5, 10.5, 29.0], "elements": "Si O Si O O Si Si O Si O O O O Si O Si O O O O Si O Si O O Si Si Si O O O O Si O O Si O O O Si O O O Si O Si O O O O O O O Si Si O O O O O O O Si Si Si O Si O O Si O O O Hf O O O Hf Hf O Hf O O O O O O O O O O Hf O O O Hf O O O Hf O O O O O Hf O O O Hf O Hf O Hf Hf O Hf O O O O O Hf Hf O Hf Hf O O O Hf O Hf Hf O O Hf O O O Hf O Hf Hf O O O Mg Mg Ca Mg O Ca O O Mg O O Ca Ca Mg O Mg Ca O Ca O O", "tags": "000011000110111111111010000111101010110101001101010011001110000000001100122111212212122122211111112122112221221221221211122211112212211221222111111111111111111111111111", "positions_angstrom": [[4.75, 7.036, 8.543], [2.42, 5.132, 5.797], [0.911, 1.338, 6.062], [9.968, 1.146, 5.293], [10.233, 2.114, 12.074], [7.42, 5.729, 9.155], [4.015, 5.354, 6.175], [6.361, 6.863, 8.753], [9.177, 10.267, 5.726], [10.219, 8.134, 9.76], [4.96, 3.889, 10.898], [8.077, 5.046, 7.896], [9.787, 4.758, 12.847], [3.036, 1.62, 12.02], [7.821, 5.242, 10.54], [10.057, 8.398, 11.361], [2.618, 4.727, 10.278], [7.639, 8.677, 14.278], [4.506, 0.15, 9.152], [2.167, 8.909, 9.187], [1.343, 4.677, 9.277], [4.184, 5.686, 7.784], [3.615, 9.401, 9.833], [8.884, 2.545, 8.008], [4.571, 6.675, 5.387], [6.017, 2.934, 6.15], [1.333, 4.062, 6.391], [5.906, 2.574, 11.201], [0.473, 7.259, 12.149], [6.014, 8.752, 12.265], [3.573, 9.533, 11.431], [9.097, 10.41, 7.366], [10.49, 6.148, 13.261], [2.568, 8.235, 5.406], [2.792, 3.241, 12.383], [8.727, 3.839, 7.035], [0.174, 9.872, 11.785], [6.517, 1.704, 9.912], [7.56, 3.459, 5.945], [9.018, 8.379, 15.066], [10.188, 4.301, 6.398], [7.126, 3.054, 12.113], [1.618, 2.688, 5.556], [0.97, 7.788, 8.759], [1.304, 6.251, 8.829], [0.286, 0.92, 11.163], [4.386, 8.223, 7.483], [1.907, 1.223, 10.904], [6.209, 0.022, 7.402], [9.864, 0.815, 9.808], [0.701, 8.116, 7.224], [10.209, 9.089, 5.206], [0.01, 4.144, 9.909], [3.558, 4.471, 11.528], [6.171, 10.5, 5.772], [0.667, 1.459, 7.662], [8.545, 8.163, 11.834], [3.76, 5.768, 12.468], [4.287, 7.74, 9.915], [5.818, 1.536, 5.311], [7.659, 10.104, 5.196], [1.819, 3.884, 7.912], [4.148, 8.184, 5.86], [5.887, 1.155, 8.512], [1.2, 8.951, 5.92], [4.926, 4.071, 5.758], [9.696, 1.158, 8.252], [5.078, 9.391, 5.271], [6.899, 6.371, 13.119], [7.247, 7.91, 12.859], [1.77, 10.483, 5.932], [5.759, 2.565, 7.721], [6.695, 6.194, 18.077], [4.304, 2.434, 23.38], [0.304, 9.438, 21.791], [6.768, 4.163, 20.155], [2.546, 10.478, 15.996], [0.086, 9.498, 19.7], [6.97, 7.684, 22.277], [3.879, 4.868, 15.593], [4.306, 5.933, 23.378], [3.161, 0.685, 23.801], [6.705, 0.658, 20.131], [5.603, 7.682, 23.749], [1.034, 4.136, 20.114], [0.306, 5.936, 21.791], [5.554, 9.436, 21.793], [9.464, 5.706, 18.201], [0.351, 4.184, 23.746], [8.08, 2.434, 21.988], [8.082, 5.934, 21.986], [3.177, 6.279, 14.586], [6.716, 7.744, 20.163], [6.72, 9.398, 18.137], [9.494, 7.702, 19.838], [0.298, 6.001, 19.657], [4.359, 4.216, 19.192], [9.478, 0.71, 20.052], [8.41, 4.184, 23.799], [2.65, 7.782, 18.262], [5.551, 2.435, 21.792], [3.162, 7.685, 23.8], [4.103, 1.981, 16.803], [9.247, 9.628, 18.158], [0.301, 2.433, 21.788], [9.555, 2.433, 23.376], [3.159, 4.185, 23.804], [4.072, 9.309, 17.935], [5.601, 4.183, 23.748], [9.558, 9.433, 23.379], [1.664, 5.97, 18.139], [9.555, 5.933, 23.376], [0.354, 0.685, 23.748], [8.061, 7.758, 18.406], [1.719, 4.184, 22.275], [2.832, 9.435, 21.989], [2.828, 0.566, 17.94], [5.554, 5.934, 21.792], [4.251, 0.831, 19.463], [1.52, 7.692, 20.105], [9.307, 2.436, 18.232], [8.412, 0.686, 23.803], [4.306, 9.434, 23.378], [6.969, 0.684, 22.278], [1.457, 9.414, 18.174], [5.369, 9.418, 19.586], [8.042, 0.749, 18.494], [1.537, 0.634, 20.124], [2.829, 2.435, 21.99], [2.833, 5.933, 21.989], [0.308, 2.256, 19.612], [5.602, 0.686, 23.75], [1.718, 0.684, 22.274], [5.558, 5.865, 19.657], [4.228, 7.411, 19.495], [8.081, 9.435, 21.995], [1.72, 7.684, 22.275], [1.285, 5.653, 14.139], [8.412, 7.681, 23.803], [0.353, 7.686, 23.747], [6.968, 4.184, 22.275], [2.518, 7.41, 16.175], [6.187, 1.888, 15.968], [5.385, 2.523, 19.677], [5.378, 0.574, 14.676], [9.637, 6.968, 14.36], [6.931, 3.552, 15.27], [0.695, 3.306, 13.381], [9.118, 3.758, 11.22], [4.737, 9.218, 15.799], [2.93, 1.683, 15.143], [4.704, 1.54, 11.768], [7.835, 4.208, 17.739], [3.836, 8.143, 13.94], [1.51, 2.105, 17.96], [4.373, 7.692, 12.03], [7.888, 0.932, 16.408], [10.168, 9.484, 15.018], [10.316, 1.099, 16.177], [1.772, 9.425, 14.159], [4.891, 10.276, 12.898], [1.131, 2.514, 15.038], [7.138, 4.506, 13.57], [0.238, 6.363, 16.4], [2.878, 0.787, 13.364], [2.933, 3.958, 17.423], [8.752, 7.686, 16.494], [6.509, 2.311, 18.055]]}, "structure_after_r2SCAN": {"cell_angstrom": [10.5, 10.5, 29.0], "elements": "Si O Si O O Si Si O Si O O O O Si O Si O O O O Si O Si O O Si Si Si O O O O Si O O Si O O O Si O O O Si O Si O O O O O O O Si Si O O O O O O O Si Si Si O Si O O Si O O O Hf O O O Hf Hf O Hf O O O O O O O O O O Hf O O O Hf O O O Hf O O O O O Hf O O O Hf O Hf O Hf Hf O Hf O O O O O Hf Hf O Hf Hf O O O Hf O Hf Hf O O Hf O O O Hf O Hf Hf O O O Mg Mg Ca Mg O Ca O O Mg O O Ca Ca Mg O Mg Ca O Ca O O", "tags": "000011000110111111111010000111101010110101001101010011001110000000001100122111212212122122211111112122112221221221221211122211112212211221222111111111111111111111111111", "positions_angstrom": [[4.75, 7.036, 8.543], [2.42, 5.132, 5.797], [0.911, 1.338, 6.062], [9.968, 1.146, 5.293], [10.356, 2.079, 12.107], [7.428, 5.733, 9.157], [4.015, 5.354, 6.175], [6.361, 6.863, 8.753], [9.177, 10.267, 5.726], [10.158, 8.186, 9.639], [5.031, 3.793, 10.827], [8.077, 5.046, 7.896], [9.61, 4.754, 12.828], [3.087, 1.533, 11.975], [7.842, 5.201, 10.522], [10.05, 8.375, 11.254], [2.716, 4.726, 10.212], [7.68, 8.557, 14.254], [4.497, 0.143, 9.15], [2.166, 8.896, 9.188], [1.386, 4.674, 9.293], [4.184, 5.686, 7.784], [3.614, 9.388, 9.838], [8.884, 2.545, 8.008], [4.571, 6.675, 5.387], [6.017, 2.934, 6.15], [1.333, 4.062, 6.391], [5.967, 2.492, 11.192], [0.452, 7.124, 11.85], [6.048, 8.679, 12.228], [3.588, 9.486, 11.433], [9.097, 10.41, 7.366], [10.51, 6.086, 13.036], [2.568, 8.235, 5.406], [2.874, 3.171, 12.292], [8.727, 3.839, 7.035], [0.192, 9.82, 11.709], [6.571, 1.642, 9.89], [7.56, 3.459, 5.945], [9.124, 8.305, 14.994], [10.188, 4.301, 6.398], [7.212, 2.974, 12.063], [1.618, 2.688, 5.556], [0.97, 7.788, 8.759], [1.287, 6.246, 8.838], [0.343, 0.884, 11.153], [4.386, 8.223, 7.483], [1.961, 1.155, 10.84], [6.209, 0.022, 7.402], [9.872, 0.861, 9.816], [0.701, 8.116, 7.224], [10.209, 9.089, 5.206], [0.094, 4.116, 9.984], [3.643, 4.401, 11.457], [6.171, 10.5, 5.772], [0.667, 1.459, 7.662], [8.554, 8.155, 11.767], [3.877, 5.683, 12.399], [4.277, 7.724, 9.908], [5.818, 1.536, 5.311], [7.659, 10.104, 5.196], [1.819, 3.884, 7.912], [4.148, 8.184, 5.86], [5.887, 1.155, 8.512], [1.2, 8.951, 5.92], [4.926, 4.071, 5.758], [9.696, 1.158, 8.252], [5.078, 9.391, 5.271], [6.973, 6.306, 13.073], [7.292, 7.841, 12.799], [1.77, 10.483, 5.932], [5.759, 2.565, 7.721], [6.694, 5.882, 17.841], [4.316, 2.126, 23.123], [0.316, 9.13, 21.535], [6.77, 3.869, 19.895], [2.126, 10.625, 15.913], [0.078, 9.191, 19.476], [6.982, 7.376, 22.02], [3.926, 5.1, 15.712], [4.319, 5.625, 23.122], [3.173, 0.377, 23.545], [6.724, 0.31, 19.864], [5.615, 7.375, 23.493], [1.061, 3.862, 19.871], [0.318, 5.628, 21.535], [5.566, 9.129, 21.537], [9.433, 5.448, 18.021], [0.363, 3.876, 23.49], [8.092, 2.126, 21.732], [8.094, 5.627, 21.73], [3.176, 6.236, 14.463], [6.729, 7.432, 19.911], [6.672, 9.0, 17.826], [9.536, 7.378, 19.688], [0.35, 5.729, 19.418], [4.332, 3.924, 19.023], [9.505, 0.429, 19.802], [8.422, 3.877, 23.543], [2.625, 7.532, 17.901], [5.564, 2.128, 21.536], [3.174, 7.377, 23.544], [4.151, 1.861, 16.621], [9.167, 9.252, 18.03], [0.313, 2.125, 21.532], [9.568, 2.125, 23.12], [3.172, 3.877, 23.548], [4.035, 9.065, 17.499], [5.614, 3.875, 23.492], [9.571, 9.126, 23.123], [1.651, 5.707, 17.838], [9.567, 5.625, 23.12], [0.366, 0.378, 23.492], [8.118, 7.379, 18.241], [1.731, 3.877, 22.019], [2.844, 9.127, 21.733], [2.753, 0.304, 17.806], [5.567, 5.626, 21.535], [4.284, 0.496, 19.22], [1.578, 7.398, 19.822], [9.333, 2.14, 17.958], [8.425, 0.378, 23.547], [4.318, 9.127, 23.122], [6.981, 0.377, 22.022], [1.45, 9.138, 17.961], [5.346, 9.093, 19.284], [8.056, 0.444, 18.27], [1.56, 0.351, 19.849], [2.842, 2.127, 21.734], [2.845, 5.626, 21.733], [0.307, 1.99, 19.39], [5.614, 0.378, 23.494], [1.731, 0.376, 22.018], [5.536, 5.574, 19.404], [4.247, 7.159, 19.124], [8.093, 9.127, 21.739], [1.733, 7.376, 22.019], [1.356, 5.444, 13.705], [8.424, 7.374, 23.546], [0.365, 7.378, 23.491], [6.98, 3.876, 22.019], [2.068, 7.294, 15.808], [6.19, 1.72, 15.819], [5.365, 2.231, 19.445], [5.415, 0.355, 14.599], [9.902, 7.057, 14.165], [7.059, 3.374, 15.163], [0.864, 3.386, 13.311], [9.133, 3.661, 11.196], [5.652, 8.909, 15.71], [2.911, 1.636, 15.072], [4.766, 1.462, 11.765], [7.833, 3.928, 17.571], [3.979, 8.03, 13.961], [1.557, 1.946, 17.826], [4.434, 7.602, 12.006], [7.775, 0.573, 16.222], [10.116, 9.537, 14.965], [10.422, 1.183, 15.969], [1.801, 9.219, 14.36], [4.844, 10.14, 12.905], [1.294, 2.83, 15.078], [7.391, 4.452, 13.514], [0.165, 5.887, 16.124], [2.866, 0.73, 13.326], [2.89, 3.772, 17.246], [8.825, 7.402, 16.293], [6.547, 2.041, 17.873]]}, "run_times": ["melt and quench of 2 cells with the learned potential PET-MAD, 64 runs (168 atoms): 3,122 to 6,261 s each on 4 vCPUs (AMD EPYC, Intel Xeon).", "r²SCAN relaxation, 127 runs (168 atoms): 114 to 1,164 s each on 16 vCPUs (AMD EPYC, Intel Xeon).", "HSE06 single point, 4 runs (168 atoms): 612 to 856 s each on 16 vCPUs (AMD EPYC, Intel Xeon)."]}